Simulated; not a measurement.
{"reaction": "BiH2(NiPr2) → BiH3 + iPrN=CMe2", "what": "β-Hydride elimination from NiPr2 in (diisopropylamido)dihydridobismuth, in the gas", "ligands": {"NiPr2": "diisopropylamido"}, "about": "Each species is calculated as one uncharged molecule in vacuum, in its lowest form found, whatever its form in a real solid, liquid or vapour. Molecules are chosen to fill series, and some have never been made.", "series": ["β-Hydride elimination from NiPr2 in MH2(NiPr2), in the gas", "β-Hydride elimination from X in BiH2X, in the gas"], "method": {"program": "The DFT code, in Gaussian basis sets, with all electrons and scalar relativity (X2C).", "structures": "Shapes, conformers and spins were searched with the learned potential OrbMol-v2. The lowest few of each spin were then relaxed in PBE0-D3(BJ), which also gave the harmonic vibrations. That used x2c-TZVPPall on C and H, and the energies' basis on other atoms.", "energies": "Single points on those structures, each with a search for lower electronic states, in x2c-TZVPPall (quadruple zeta from K on) with added diffuse functions, and with no counterpoise correction. Open shells are unrestricted, and so is a singlet where that lowers it. Each species has the spin that is lowest in ωB97M-V, which is the main method. ωB97M(2) is a double hybrid.", "CCSD(T)": "On restricted Hartree–Fock orbitals, in x2c-TZVPPall, plus MP2's change on going to x2c-QZVPPall with added diffuse functions. Hf to Hg instead have cc-pwCVTZ-PP and cc-pwCVQZ-PP, with core potentials. The valence is correlated, with any shells just under it, and the rest is frozen. It isn't extrapolated to a complete basis.", "thermal_terms": "An ideal gas at 1 bar, of rigid rotors with PBE0-D3(BJ)'s unscaled harmonic vibrations. The entropy of modes under about 100 cm⁻¹ is damped by Grimme's formula. Only one conformer counts, so entropies and free energies of floppy molecules are rough. All the methods share these terms, and the spin–orbit shift.", "charges_and_bond_orders": "Intrinsic charges and spin populations come from the DFT code's own form of intrinsic atomic orbitals, and bond orders are Wiberg–Mayer indices in similar orbitals.", "spin_orbit_coupling": "Its shift is that of self-consistent two-component PBE0, in a triple-zeta basis with spin–orbit core potentials on heavy atoms. A light degenerate radical has its first-order lowering instead, and a free F, Cl or Br atom has its hydride's shift plus that lowering (an atom's from the DFT code's built-in PBE atom)."}, "check_against_measurements": "This kind of step is unchecked, as the check had no such case. On 16 measured enthalpies of reductive elimination (of H2, CH4, SiH4 or a halogen, mostly from groups 13 and 14), ωB97M-V is off by a mean of 11 kJ/mol (3.7%), and passes the marks that were set beforehand.", "check_of_the_search": "Of 139 random reactions that were searched again, with 2.5 times the effort and other random starts, 0 of 263 species and 2 of 32 saddles came out over 4 kJ/mol lower. The largest fall in a barrier was 41 kJ/mol (13%). The reaction enthalpies moved by a mean of 0.1 kJ/mol (0.04%). That leaves out 1 whose repeat hadn't ended.", "products_less_reactants": {"enthalpy_at_298_K_kJ_per_mol": {"ωB97M-V": 31.7, "PBE0-D3(BJ)": 37.0, "r²SCAN-D4": 29.1, "ωB97M(2)": 37.0, "CCSD(T)": 35.9}, "agreement": "The 5 values agree on its sign. They span 8 kJ/mol, or 25% of ωB97M-V's.", "its_parts_kJ_per_mol": {"ωB97M-V electronic energy": 50.4, "spin–orbit shift": -0.8, "PBE0-D3(BJ) zero-point energy": -21.7, "heating to 298 K": 3.8}, "PBE0-D3(BJ)_entropy_at_298_K_J_per_mol_K": 172, "ωB97M-V_Gibbs_energy_at_1_bar_kJ_per_mol": {"298 K": -20, "500 K": -54, "700 K": -89}, "D3(BJ)_dispersion's_part_of_PBE0's_value_kJ_per_mol": 21.7}, "barrier": {"path": "One step, in the reactant's spin, in which a hydrogen moves from the ligand's β carbon to the centre, through a four-membered ring. No other mechanism was searched, and one may be faster.", "search": "It's the lowest found in 24 tries with the learned potential OrbMol-v2, refined in PBE0-D3(BJ). It was followed downhill to both sides in PBE0-D3(BJ) too.", "check_against_measurements": "This reaction counts as unchecked, as the check had too few cases like it. A check on 9 measured activation energies (of β-hydride elimination from alkyls of B, Al and Ga, and of the decay of SiH4, Si2H6 and GeH4) missed its marks, as only 5 gave a saddle in PBE0. With ωB97M-V added for such saddles, 9 of the same cases give one, and ωB97M-V is off by a mean of 10 kJ/mol (6.3%), and most on Si2H6, whose saddle lies under its products. Its changes between like molecules are 83% off, and too few are clear for a verdict.", "from_the_separate_reactants_to_the_saddle_without_tunnelling": {"enthalpy_at_298_K_kJ_per_mol": {"ωB97M-V": 233.4, "PBE0-D3(BJ)": 222.7, "r²SCAN-D4": 210.5, "ωB97M(2)": 237.2, "CCSD(T)": 235.8}, "agreement": "The 5 values agree on its sign. They span 27 kJ/mol, or 11% of ωB97M-V's.", "its_parts_kJ_per_mol": {"ωB97M-V electronic energy": 253.9, "spin–orbit shift": -0.5, "PBE0-D3(BJ) zero-point energy": -20.0, "heating to 298 K": 0.0}, "PBE0-D3(BJ)_entropy_at_298_K_J_per_mol_K": 0, "ωB97M-V_Gibbs_energy_at_1_bar_kJ_per_mol": {"298 K": 234, "500 K": 233, "700 K": 233}, "D3(BJ)_dispersion's_part_of_PBE0's_value_kJ_per_mol": 0.0}, "saddle_in_PBE0-D3(BJ)": {"imaginary_wavenumber_cm⁻¹": 988, "breaking": [{"bond": "C–H", "length_Å": 1.824, "order": 0.21}, {"bond": "Bi–N", "length_Å": 2.363, "order": 0.44}], "forming": [{"bond": "Bi–H", "length_Å": 2.096, "order": 0.43}], "moving_hydrogen's_intrinsic_charge_e": -0.28, "centre's_intrinsic_charge_e": 0.62, "atoms_Å": "Bi 0.000 0.000 0.000; H 1.771 0.363 -0.073; H 0.003 1.062 1.517; C -2.706 -2.101 0.491; C -1.917 -2.018 1.796; C -2.557 -1.019 2.746; N -0.524 -1.647 1.611; C 0.389 -2.539 1.274; C 0.089 -4.002 1.154; C 1.828 -2.264 1.605; H -2.854 -1.108 0.059; H -2.203 -2.717 -0.256; H -3.694 -2.528 0.677; H -1.952 -3.004 2.274; H -2.029 -1.001 3.700; H -2.516 -0.012 2.324; H -3.603 -1.273 2.925; H 0.628 -1.951 -0.437; H -0.880 -4.202 0.705; H 0.108 -4.456 2.151; H 0.864 -4.484 0.559; H 2.037 -2.760 2.563; H 2.029 -1.203 1.725; H 2.500 -2.673 0.852"}}, "rates": {"method": "Transition-state theory for this one path, with no tunnelling or recrossing. It's capped where the step or its reverse would outrun the collisions of hard spheres 5 Å across. It's the forward rate alone, in the high-pressure limit, so a small molecule at a reactor's pressure can be far slower, and a surface far faster. The rates aren't checked against measurements, and an error of 10 kJ/mol changes one 8-fold at 300 °C. The methods share their entropies, whose error can be tenfold too, and isn't in the spread.", "200 °C": {"log10_of_the_rate_per_s": {"ωB97M-V": -12.8, "PBE0-D3(BJ)": -11.6, "r²SCAN-D4": -10.3, "ωB97M(2)": -13.2, "CCSD(T)": -13.0}, "spread_across_methods_in_powers_of_ten": 3.0, "in_ωB97M-V": {"set_by": "the saddle", "ΔH_kJ_per_mol": 234, "log10_of_the_prefactor_of_exp(−ΔH/RT)_per_s": 13.0}}, "300 °C": {"log10_of_the_rate_per_s": {"ωB97M-V": -8.2, "PBE0-D3(BJ)": -7.2, "r²SCAN-D4": -6.1, "ωB97M(2)": -8.6, "CCSD(T)": -8.4}, "spread_across_methods_in_powers_of_ten": 2.4, "in_ωB97M-V": {"set_by": "the saddle", "ΔH_kJ_per_mol": 234, "log10_of_the_prefactor_of_exp(−ΔH/RT)_per_s": 13.1}}, "400 °C": {"log10_of_the_rate_per_s": {"ωB97M-V": -5.0, "PBE0-D3(BJ)": -4.1, "r²SCAN-D4": -3.2, "ωB97M(2)": -5.3, "CCSD(T)": -5.1}, "spread_across_methods_in_powers_of_ten": 2.1, "in_ωB97M-V": {"set_by": "the saddle", "ΔH_kJ_per_mol": 234, "log10_of_the_prefactor_of_exp(−ΔH/RT)_per_s": 13.2}}}, "species": [{"species": "BiH2(NiPr2)", "name": "(diisopropylamido)dihydridobismuth", "formula": "C6H16BiN", "spin": "singlet", "starts_relaxed": {"by the learned potential": 32, "by DFT, until clearly higher": 3}, "in_PBE0-D3(BJ)": {"bonds_to_the_centre": [{"ligand": "H", "count": 1, "distances_Å": {"Bi–H": 1.79}, "bond_order": 0.96, "relaxed_force_constant_N_per_m": 193, "ligand's_intrinsic_charge_e": -0.11}, {"ligand": "H", "count": 1, "distances_Å": {"Bi–H": 1.808}, "bond_order": 0.93, "relaxed_force_constant_N_per_m": 177, "ligand's_intrinsic_charge_e": -0.14}, {"ligand": "NiPr2", "count": 1, "distances_Å": {"Bi–N": 2.136}, "bond_order": 0.87, "relaxed_force_constant_N_per_m": 213, "ligand's_intrinsic_charge_e": -0.32}], "angles_degrees": {"H–Bi–H": [89], "H–Bi–N": [91, 97]}, "centre's_charge_e": {"intrinsic": 0.57, "Bader": 1.07}, "dipole_moment_D": 0.79, "highest_filled_level_eV": -5.84, "orbital_gap_eV": 5.29, "zero_point_energy_kJ_per_mol": 543.0, "entropy_at_298_K_J_per_mol_K": 456, "strongest_harmonic_infrared_bands_[cm⁻¹,km/mol]": [[1224, 94], [1745, 270], [1811, 245], [3106, 64], [3119, 93]], "atoms_Å": "Bi 0.000 0.000 0.000; H -0.436 1.732 -0.121; H -0.838 -0.075 1.601; C 3.284 2.379 1.606; C 2.025 1.533 1.775; C 1.907 1.011 3.204; N 1.940 0.512 0.735; C 2.918 -0.568 0.780; C 3.420 -0.884 -0.622; C 2.440 -1.844 1.471; H 3.278 3.213 2.311; H 3.338 2.778 0.593; H 4.191 1.801 1.795; H 1.176 2.201 1.603; H 2.760 0.381 3.467; H 1.881 1.841 3.914; H 0.994 0.427 3.334; H 3.772 -0.192 1.354; H 3.828 0.011 -1.092; H 4.190 -1.659 -0.604; H 2.602 -1.250 -1.251; H 2.052 -1.639 2.469; H 1.645 -2.324 0.890; H 3.252 -2.570 1.560"}}, {"species": "BiH3", "name": "bismuth trihydride", "formula": "H3Bi", "spin": "singlet", "starts_relaxed": {"by the learned potential": 16, "by DFT, until clearly higher": 3}, "in_PBE0-D3(BJ)": {"bonds_to_the_centre": [{"ligand": "H", "count": 3, "distances_Å": {"Bi–H": 1.785}, "bond_order": 0.99, "relaxed_force_constant_N_per_m": 199, "ligand's_intrinsic_charge_e": -0.1}], "angles_degrees": {"H–Bi–H": [90]}, "centre's_charge_e": {"intrinsic": 0.28, "Bader": 0.84}, "dipole_moment_D": 1.04, "highest_filled_level_eV": -7.7, "orbital_gap_eV": 7.14, "zero_point_energy_kJ_per_mol": 46.7, "entropy_at_298_K_J_per_mol_K": 241, "strongest_harmonic_infrared_bands_[cm⁻¹,km/mol]": [[755, 44], [775, 25], [1829, 207], [1839, 478]], "atoms_Å": "Bi 0.000 0.000 0.000; H 1.540 -0.833 -0.344; H 0.886 1.495 0.410; H 0.079 -0.530 1.702"}}, {"species": "iPrN=CMe2", "name": "N-isopropyl-2-propanimine", "formula": "C6H13N", "smiles": "CC(C)=NC(C)C", "spin": "singlet"}], "run_times": ["search over shapes, conformers and spins, with the learned potential OrbMol-v2, 3 runs (4 to 24 atoms): 15 to 173 s each on 4 vCPUs (AMD EPYC).", "PBE0-D3(BJ) relaxations and vibrations, in the DFT code, 2 runs (20 to 24 atoms): 37 to 505 s each on 8 vCPUs (AMD EPYC, Intel Xeon).", "single points in four functionals, with PBE0's charges and bond orders, in the DFT code, 3 runs (20 to 24 atoms): 65 to 225 s each on 8 vCPUs (AMD EPYC).", "PBE0-D3(BJ) relaxations and vibrations, in the DFT code (4 atoms): 51 s on 4 vCPUs (AMD EPYC).", "single points in four functionals, with PBE0's charges and bond orders, in the DFT code (4 atoms): 17 s on 4 vCPUs (AMD EPYC).", "PBE0 single points without and with spin–orbit coupling, in the DFT code, 2 runs (24 atoms): 24 to 31 s each on 8 vCPUs (AMD EPYC).", "CCSD(T) in a triple-zeta basis, and MP2 in a quadruple-zeta one, in the DFT code, 2 runs (24 atoms): 396 to 520 s each on 32 vCPUs (AMD EPYC).", "PBE0 single points without and with spin–orbit coupling, in the DFT code, 2 runs (4 to 20 atoms): 3 to 14 s each on 4 vCPUs (AMD EPYC).", "CCSD(T) in a triple-zeta basis, and MP2 in a quadruple-zeta one, in the DFT code (4 atoms): 10 s on 8 vCPUs (AMD EPYC).", "CCSD(T) in a triple-zeta basis, and MP2 in a quadruple-zeta one, in the DFT code (20 atoms): 142 s on 16 vCPUs (AMD EPYC).", "search for the saddle point, with the learned potential OrbMol-v2 (24 atoms): 718 s on 4 vCPUs (AMD EPYC).", "PBE0-D3(BJ) saddle search and vibrations, in the DFT code (24 atoms): 741 s on 8 vCPUs (AMD EPYC)."]}